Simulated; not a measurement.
{"formula": "Sr2BiNiO6", "space_group": "I4/m", "property": "Bader charges", "method": {"name": "r²SCAN+U (U = 2.4 eV on Ni), with Bader's analysis of the density", "program": "our DFT code", "known_error": "In our tests on over 100 crystals, our DFT code's and VASP's mean charges of an element differed by 0.01 e in the median, and by about 0.3 e at most, in perchlorates, where our DFT code's match a calculation with all the electrons."}, "notes": ["Sites are numbered by element in the order of the structure's list, and are given only where an element's atoms differ by 0.05 e or more.", "A Bader charge is not an oxidation state: in a salt it's usually smaller, and in an alloy it also counts how the atoms share the space.", "Our own script averages the atoms' charges, and gives any maximum of the density on a bond between two like atoms of a non-metal or metalloid to those atoms.", "The values leave out spin–orbit coupling.", "The remaining notes are on the crystal's structure and ground state.", "In our tests on oxides, the gap in r²SCAN with a U missed measured ones by 0.5 eV on average, and was about as often too wide as too narrow.", "r²SCAN+U can choose the wrong magnetic order, or give one to a crystal that really has none."], "values": {"mean_charges_e": {"Sr": 1.63, "Bi": 2.54, "Ni": 1.5, "O": -1.22}, "charges_of_unlike_sites_e": {"O1": -1.26, "O2": -1.19}, "mean_basin_volumes_Å3": {"Sr": 15.9, "Bi": 12.1, "Ni": 7.7, "O": 12.9}}, "structure": {"cell": {"a": 5.524, "c": 8.447}, "sites": [["Sr", "4d", 0, 0.5, 0.25], ["Bi", "2a", 0, 0, 0], ["Ni", "2b", 0, 0, 0.5], ["O", "4e", 0, 0, 0.2448], ["O", "8h", 0.2052, 0.322, 0]], "relaxed_in": "r²SCAN+U (U = 2.4 eV on Ni)", "starting_structure": "a calculated one from the Alexandria database"}, "ground_state": {"method": "r²SCAN+U", "program": "our DFT code", "energy_above_hull_meV_per_atom": 57, "magnetic_order": "ferromagnetic"}, "notes_on_the_results": {"notes": ["The remaining notes are on the crystal's structure and ground state.", "The gap depends on the magnetic order: on the k-points of the final runs in r²SCAN+U, an order with opposed spins at +1.9 meV per Ni has a gap about 0.5 eV wider than the given order's."]}, "run_times": {"this_property": ["Our DFT code, r²SCAN+U single point with Bader charges (10 atoms, 432 k-points, spin-polarised): 20 s on 16 vCPUs (AMD EPYC)."]}}